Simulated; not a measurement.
{"formula": "Cs3CeTh2Se6", "space_group": "C2/m", "property": "magnetic ground state among collinear orders", "method": {"name": "r²SCAN+rVV10", "program": "dft", "known_error": "On compounds of Ce, Yb and the actinides in our tests, it told rightly whether a magnet has a net moment or is an antiferromagnet in 29 of 41, and gave moments to 30 of 43 that have no magnetic order. Its competing phases and elements may have used any of our builds. Put on one zero, their energies agreed within 0.13 meV per atom in nine of ten, but about one magnetic run in fifty ended in another state."}, "notes": ["The moments are spins alone, and a site's is that within a sphere whose radius is about 0.4 of its atom's shortest bond.", "The values with spin–orbit coupling rest on a further run, with no atom moved and the spins started along c. All the others leave it out. A small change in Ce's spin doesn't show that the coupling matters little.", "The polarisation is averaged over about 0.1 eV.", "r²SCAN leaves the 4f electron of trivalent Ce at the Fermi level, which can make an insulator a metal. A partly filled 4f shell has several states in r²SCAN, and a calculation can end in one that is up to 0.1 eV per atom above the lowest.", "r²SCAN+rVV10 can give a metal moments that are too large, or that the real one lacks, and can choose the wrong order.", "The moment on Ce is the spin alone, without the orbital moment, which opposes the spin and is usually larger."], "caution": "Some of these results are doubtful; see the notes after them.", "values": {"magnetic_order": "ferromagnetic", "kind_of_order_is_decided_in_this_method": false, "net_moment_μB_per_formula_unit": 1.72, "magnetisation_T": 0.049, "site_moments_μB": {"Ce": 1.13, "Th": 0.07}, "spin_polarisation_at_fermi_level_percent": 36, "with_spin_orbit": {"sizes_of_spin_moments_μB": {"Ce": 1.11}, "net_spin_moment_μB_per_formula_unit": 1.62}, "without_it_on_the_same_k_points": {"sizes_of_spin_moments_μB": {"Ce": 1.13}, "net_spin_moment_μB_per_formula_unit": 1.64}, "list_of_orders": [{"order": "spins opposed in none of the Ce–Ce pairs at 7.47 Å and all at 8.76 Å", "energy_meV_per_magnetic_atom": -49}, {"order": "spins opposed in 2/3 of the Ce–Ce pairs at 7.47 Å and all at 8.76 Å", "energy_meV_per_magnetic_atom": -29}, {"order": "parallel spins", "energy_meV_per_magnetic_atom": 0}, {"order": "spins opposed in 2/3 of the Ce–Ce pairs at 7.47 Å and none at 8.76 Å", "energy_meV_per_magnetic_atom": 1.8}]}, "structure": {"cell": {"a": 7.467, "b": 12.934, "c": 8.759, "beta": 106.52}, "sites": [["Cs", "2a", 0, 0, 0], ["Cs", "4g", 0, 0.3354, 0], ["Ce", "2d", 0, 0.5, 0.5], ["Th", "4h", 0, 0.167, 0.5], ["Se", "4i", 0.2245, 0, 0.695], ["Se", "8j", 0.2357, 0.3299, 0.6963]], "relaxed_in": "r²SCAN+rVV10", "starting_structure": "a calculated one from the Alexandria database"}, "ground_state": {"method": "r²SCAN+rVV10", "program": "dft", "energy_above_hull_meV_per_atom": 22}, "notes_on_the_results": {"notes": ["By their coarse meshes of k-points, the list's energies can be several meV off.", "The magnetic order is undecided, since the lowest states are too close to rank with confidence. One of them has opposed spins and no net moment, and the values are for another.", "This is the lowest state found from seven collinear starts. The list's distances and energies, per Ce, are from rougher runs with fewer k-points, on the structure relaxed from parallel spins. With the full k-points, and relaxed only where that promised a gain, the best other state lies 2.7 meV per Ce higher. The list leaves out further states, from +5.3 up.", "The rougher runs and the final ones disagree by far more than their k-points explain, so they probably reached different fillings of the orbitals. So the differences from parallel spins in the list aren't couplings of the spins, and the order is in doubt."]}}